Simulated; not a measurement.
{"formula": "Y4MgPd5", "space_group": "P4/mmm", "property": "relaxed structure and formation energy", "method": {"name": "r²SCAN", "program": "dft", "known_error": "On alloys and other crystals with few anions or none in our tests, it missed measured formation enthalpies by 0.05 eV per atom and volumes by 1.5% on average. Its competing phases and elements may have used any of our builds. Put on one zero, their energies agreed within 0.13 meV per atom in nine of ten, but about one magnetic run in fifty ended in another state."}, "notes": ["A learned potential took the relaxation's first steps, and DFT finished it. No distortion of lower symmetry was looked for, except any that an order of spins or orbitals brings, so the crystal may be unstable against one.", "The hull is built from a list of measured and predicted phases of these elements, in the same method. Most of those were relaxed by a learned potential and then loosely by DFT, which in a few left the potential's cell as it was.", "In our tests the cohesive energies of 22 transition metals missed by 0.4 eV per atom on average, and a compound carries its elements' errors in proportion.", "The states at the Fermi level are averaged over about 0.1 eV.", "A label such as Y1 counts that element's sites, in the structure's order.", "The formation energy is relative to hcp Y (ferromagnetic in r²SCAN, unlike the real metal; the moments lower that metal by about 40 meV per Y atom), hcp Mg and fcc Pd (ferromagnetic in r²SCAN, unlike the real metal; the moments lower that metal by about 10 meV per Pd atom).", "Our list of phases has no other structure of this formula, so none was compared."], "values": {"formation_energy_eV_per_atom": -0.844, "energy_above_hull_meV_per_atom": 36, "cohesive_energy_eV_per_atom": 4.71, "band_gap_eV": 0.0, "states_at_fermi_level_per_eV_per_atom": 0.46, "unenhanced_sommerfeld_coefficient_mJ_per_K2_per_mol_of_atoms": 1.07, "density_g_per_cm3": 7.44, "volume_Å3_per_atom": 20.35, "magnetic_order": "none", "dimensions_of_bonding": 3, "is_polar": false, "nearest_neighbours_Å": {"Mg–Pd": 2.85, "Y–Pd": 3.0}, "neighbours": {"Y1": "8 Pd (4 at 3.00 and 4 at 3.01 Å), 1 Mg at 3.20 Å and 5 Y (4 at 3.46 and 1 at 3.52 Å)", "Y2": "8 Pd at 3.02 Å and 6 Y (4 at 3.46, 1 at 3.52 and 1 at 3.55 Å)", "Mg": "8 Pd at 2.85 Å and 2 Y at 3.20 Å", "Pd1": "8 Y at 3.02 Å and 6 Pd (4 at 3.46 and 2 at 3.55 Å)", "Pd2": "4 Mg at 2.85 Å, 6 Pd (1 at 2.91, 4 at 3.46 and 1 at 3.49 Å) and 4 Y at 3.00 Å", "Pd3": "8 Y (4 at 3.01 and 4 at 3.02 Å) and 6 Pd (4 at 3.46, 1 at 3.49 and 1 at 3.55 Å)"}, "shortest_distances_of_other_pairs_Å": {"Mg–Mg": 3.46}, "lowest_mixture_of_other_formulas": [{"formula": "YPd", "space_group": "Cmcm", "share_of_atoms": 0.8, "formation_energy_eV_per_atom": -0.921, "structure_is_from": "the Materials Project"}, {"formula": "MgPd", "space_group": "Pm-3m", "share_of_atoms": 0.2, "formation_energy_eV_per_atom": -0.717, "structure_is_from": "the Materials Project"}], "energy_above_that_mixture_meV_per_atom": 36}, "structure": {"cell": {"a": 3.46, "c": 16.994}, "sites": [["Y", "2g", 0, 0, 0.1883], ["Y", "2g", 0, 0, 0.3956], ["Mg", "1a", 0, 0, 0], ["Pd", "1d", 0.5, 0.5, 0.5], ["Pd", "2h", 0.5, 0.5, 0.0857], ["Pd", "2h", 0.5, 0.5, 0.2911]], "relaxed_in": "r²SCAN", "before_relaxation": {"source": "a calculated one from the Alexandria database", "space_group": "P4/mmm", "cell": {"a": 3.464, "c": 17.276}, "sites": [["Y", "2g", 0, 0, 0.1867], ["Y", "2g", 0, 0, 0.3957], ["Mg", "1a", 0, 0, 0], ["Pd", "1d", 0.5, 0.5, 0.5], ["Pd", "2h", 0.5, 0.5, 0.0859], ["Pd", "2h", 0.5, 0.5, 0.2912]]}}, "notes_on_the_results": {"notes": ["No lower state came from starting with parallel or opposed spins."]}, "run_times": {"relaxation_and_ground_state": ["The learned potential PET-MAD, first guess at the structure, which DFT may not use (10 atoms): 9 s on 4 vCPUs (AMD EPYC).", "r²SCAN single point, 11 runs: from 8 s (10 atoms, 162 k-points, light settings) to 35 s (20 atoms, 81 k-points, spin-polarised, light settings) on 4 vCPUs (AMD EPYC), summing to 3.3 min.", "r²SCAN single point (20 atoms, 100 k-points, spin-polarised, light settings): 13 s on 16 vCPUs (AMD EPYC).", "r²SCAN relaxation, 2 runs (10 atoms): 10 s (392 k-points, 3 steps) and 11 s (256 k-points, 5 steps) on 16 vCPUs (AMD EPYC).", "r²SCAN single point with band energies (10 atoms, 256 k-points, bands at 126 k-points): 12 s on 16 vCPUs (AMD EPYC).", "Together these used 26 vCPU-minutes."]}}